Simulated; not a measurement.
{"step": "the O vacancy + H₂ → 2 H on its cations", "site": "a vacancy of O", "place": "1.7 Å into the amorphous Al₂O₃ from interface 1, SnO(001) under amorphous Al₂O₃", "stack": "amorphous Al₂O₃ on SnO(001)", "series": ["the reactions of one O vacancy (at O174, a vacancy of O) in a stack of amorphous Al₂O₃ on SnO(001), by the reagent", "the step the O vacancy + H₂ → 2 H on its cations, at the O vacancy of amorphous Al₂O₃ in a stack of amorphous Al₂O₃ on SnO(001), by its depth at interface 1, SnO(001) under amorphous Al₂O₃"], "model": "The clean cell has 221 atoms and is 10.7 × 10.7 Å in the plane. It repeats 15 Å of SnO and 13 Å of amorphous Al₂O₃, with no vacuum. The periodic stack has 15 Å of SnO(001), at its own lattice, and 13 Å of amorphous Al₂O₃, with two abrupt interfaces and no hydrogen. The glass was melted and quenched between the crystal's faces, with springs to keep the crystal whole, on the learned potential NEP89, and then annealed on the learned potential PET-MAD, while a restraint kept the layers from polarising along the normal. This one was chosen from 8 that r²SCAN+rVV10 relaxed, by their energies, gaps, built-in fields and odd coordinations. r²SCAN+rVV10 aged it by keeping whichever of 350 local disturbances lowered it, and relaxed its atoms and its period. Every Sn keeps its four O neighbours, and the outer ones' lone pairs face the glass. Three of those bond to Al, at 2.65 to 2.96 Å, and no other bond crosses. The disorder of so small a cell leaves a built-in field of about 0.2 V/nm in the SnO, in r²SCAN+rVV10. It is one model of many possible local structures.", "method": "Plane-wave PAW DFT in our DFT code, with waves that fade out about a cutoff of 510 eV and end at 561, the one k-point (¼, ¼, ¼) and 0.01 eV of Gaussian smearing. A model of springs sketched routes for this step, with its possible partners and the sides from which they meet. A learned potential followed those, and proposed 2 routes. The meta-GGA r²SCAN took a single point at each one's top, and relaxed the ends of each, with all atoms free in a fixed lattice. It ran a climbing-image nudged elastic band of five inner images on 1 of them. The screened hybrid HSE06 then relaxed that route's ends and band again. The values in the double range-separated hybrid HISS are single points on HSE06's structures. The values in the GGA RPBE are single points on r²SCAN's structures. In this stack r²SCAN has rVV10 and HSE06 has D3(BJ), and the others have no dispersion. The periodic images of each stage's fitted dipole are removed by this study's own model of layered dielectrics. Every functional's start, top and end were solved with a search for lower electronic states. This is one step at one site of one model, and another mechanism can be lower. The energies have no vibrations, tunnelling or temperature.", "known_errors": "Against 10 measured activation energies of H₂'s reaction with dangling bonds and of the H's loss, with zero-point terms, HSE06 was 0.35 eV off on average (16% of their size). That missed our marks, but beat predicting no change between like cases. The others' mean misses were: HISS 0.36 eV (17%), r²SCAN 0.39 eV (18%). At the Si and Ge of a channel, its barriers counted from H₂ in the gas were on average 0.33 eV too low (21%), and its energies to free an H atom 0.48 eV too high (18%). Some of the measured barriers count from H₂ dissolved in the oxide, which could move that first error by 0.1 eV (6%) either way. Those are all in Si, SiGe, SiC or SiO₂, and no other material's, passivant's or step's energy was checked. In 162 cases drawn at random, a wider search from another seed found a top over 0.1 eV lower in r²SCAN for 11, by up to 1.05 eV (65% of its barrier). In 124 cases, VASP's r²SCAN barrier on the same structures differed by 0.01 eV on average (0.9%). A site alone was relaxed once from the clean stack's structure, with no search for lower forms. ", "conventions": "The reaction energy is the end's less the start's. Each is this route's own local minimum, with the reactants or the products side by side, and their lowest form can lie well under it. Atoms keep their numbers in the clean stack, but for added ones and the site's own H, which follow those, and z runs across the layers. Each near atom is given in one periodic image, so a bond may cross the cell's edge. An IAO charge is an atom's charge in our DFT code's intrinsic atomic orbitals.", "bonds_in_HSE06": {"broken": ["Al99–O209", "Al119–O160", "Al130–Al134", "H222–H223"], "formed": ["Al112–H222", "Al130–H223", "Al134–H222", "Al134–H223"]}, "barrier_eV": {"HSE06": 0.89, "HISS": 0.98, "r²SCAN": 0.77, "RPBE": 0.74}, "reverse_barrier_eV": {"HSE06": 1.64, "HISS": 1.88, "r²SCAN": 1.57, "RPBE": 1.36}, "reaction_energy_eV": {"HSE06": -0.75, "HISS": -0.91, "r²SCAN": -0.8, "RPBE": -0.62}, "eV over the neutral site alone and H₂ in the gas": {"start": {"HSE06": -0.17, "HISS": -0.02, "r²SCAN": -0.12, "RPBE": 0.22}, "end": {"HSE06": -0.92, "HISS": -0.93, "r²SCAN": -0.92, "RPBE": -0.4}}, "agreement_of_the_functionals": {"spread_of_the_barrier": "0.24 eV, or 27% of HSE06's barrier", "all_give_the_reaction_energy_one_sign": true}, "paths": {"HSE06": {"distance_along_it_angstrom": [0.0, 0.85, 1.81, 3.01, 4.21, 5.5, 7.25], "uncorrected_energy_eV": [0.0, 0.07, 0.15, 0.43, 0.55, 0.89, -0.74], "lengths_angstrom": {"Al99–O209": [2.04, 2.51, 2.72, 2.78, 2.77, 2.82, 2.84], "Al112–H222": [4.91, 4.49, 3.82, 3.0, 2.3, 1.84, 1.84], "Al119–O160": [2.13, 2.16, 2.17, 2.27, 2.39, 2.23, 2.71], "Al130–Al134": [2.67, 2.67, 2.68, 2.69, 2.69, 2.78, 3.04], "Al130–H223": [4.05, 3.98, 3.75, 3.18, 2.82, 2.14, 1.71], "Al134–H222": [3.38, 3.11, 2.8, 2.65, 2.56, 2.43, 1.73], "Al134–H223": [3.49, 3.3, 2.9, 2.32, 2.22, 1.84, 1.67], "H222–H223": [0.76, 0.76, 0.75, 0.75, 0.76, 1.01, 2.26]}}, "r²SCAN": {"distance_along_it_angstrom": [0.0, 1.17, 2.61, 4.07, 5.42, 6.37, 7.28], "uncorrected_energy_eV": [0.0, 0.09, 0.32, 0.54, 0.77, -0.37, -0.79], "lengths_angstrom": {"Al99–O209": [2.05, 2.72, 2.78, 2.8, 2.84, 2.89, 2.85], "Al112–H222": [4.97, 4.33, 3.28, 2.39, 1.85, 1.7, 1.83], "Al119–O160": [2.14, 2.17, 2.26, 2.44, 2.6, 2.69, 2.76], "Al130–Al134": [2.67, 2.68, 2.69, 2.71, 2.76, 2.94, 3.03], "Al130–H223": [4.06, 3.91, 3.35, 2.86, 2.17, 1.69, 1.7], "Al134–H222": [3.42, 3.03, 2.65, 2.57, 2.44, 2.07, 1.74], "Al134–H223": [3.5, 3.2, 2.48, 2.18, 1.85, 1.65, 1.67], "H222–H223": [0.76, 0.76, 0.75, 0.76, 1.0, 1.88, 2.26]}}}, "hydrogen's_vibrations_in_r²SCAN": {"moving_atoms_with_all_others_held": ["H222", "H223"], "harmonic_modes_per_cm": {"start": [236, 297, 390, 527, 571, 4081], "top": ["254i", 596, 740, 1051, 1351, 1572], "end": [655, 886, 1037, 1062, 1533, 1859], "H₂ in the gas": [4437]}, "zero_point_energy_to_add_eV": {"barrier": {"H": -0.049, "D": -0.035}, "top_over_H₂_in_the_gas": {"H": 0.05, "D": 0.04}, "reverse_barrier": {"H": -0.107, "D": -0.076}, "reaction_energy": {"H": 0.058, "D": 0.041}}}, "rates": {"about": "Estimates as (kT/h) exp(−barrier/kT), with any zero-point term above, and with no entropy or tunnelling. They are for atoms that already lie as at that end, so the supply of a reactant isn't in them. A barrier under 0.15 eV has none, nor has a path with no top between its ends, or an end that is held or that lies over a dip. The isotope ratio is from the harmonic partition functions of the modes above. An error of 0.1 eV is a factor of 18 at 125 °C, and of 6 at 400 °C.", "forward at 125 °C": {"log10_per_second": {"HSE06": 2.3, "HISS": 1.1, "r²SCAN": 3.8, "RPBE": 4.2}, "spread_in_decades": 3.1, "rate_over_that_with_D_for_every_moving_H": 2.8}, "forward at 400 °C": {"log10_per_second": {"HSE06": 6.9, "HISS": 6.2, "r²SCAN": 7.7, "RPBE": 8.0}, "spread_in_decades": 1.8, "rate_over_that_with_D_for_every_moving_H": 2.3}, "reverse at 125 °C": {"log10_per_second": {"HSE06": -6.5, "HISS": -9.5, "r²SCAN": -5.6, "RPBE": -2.9}, "spread_in_decades": 6.6, "rate_over_that_with_D_for_every_moving_H": 2.5}, "reverse at 400 °C": {"log10_per_second": {"HSE06": 1.7, "HISS": -0.1, "r²SCAN": 2.2, "RPBE": 3.8}, "spread_in_decades": 3.9, "rate_over_that_with_D_for_every_moving_H": 1.8}}, "electrons_in_HSE06": {"gap of SnO, eV": 0.24, "start": {"iao_charges": {"H222": -0.09, "H223": 0.09, "Al134": 0.73, "Al130": 1.02}, "localised orbitals over the valence edge of SnO": [{"eV": -1.04, "spin": "both", "filling": 1.0, "largest_shares": {"Al134": 0.12, "Al130": 0.1, "Sn47": 0.04, "O196": 0.03}}]}, "top": {"iao_charges": {"H222": -0.18, "H223": 0.03, "Al134": 0.85, "Al130": 1.12}, "localised orbitals over the valence edge of SnO": [{"eV": -0.66, "spin": "both", "filling": 1.0, "largest_shares": {"H222": 0.09, "H223": 0.06, "Al134": 0.05, "Al130": 0.04}}]}, "end": {"iao_charges": {"H222": -0.27, "H223": -0.24, "Al134": 1.07, "Al130": 1.3}}}, "ends_in_HSE06": {"start": [{"atom": "H222", "bonds_angstrom": {"H223": 0.759}}, {"atom": "H223", "bonds_angstrom": {"H222": 0.759}}, {"atom": "Al134", "bonds_angstrom": {"O199": 1.848, "O217": 1.892, "O219": 1.927, "Al130": 2.665}, "bond_angles_degrees": [81.8, 82.3, 87.4, 95.3, 119.4, 158.2]}, {"atom": "Al130", "bonds_angstrom": {"O196": 1.743, "O209": 1.792, "O203": 1.88, "Al134": 2.665}, "bond_angles_degrees": [82.5, 84.8, 106.1, 116.5, 118.1, 146.2]}], "end": [{"atom": "H222", "bonds_angstrom": {"Al134": 1.731, "Al112": 1.838}, "bond_angles_degrees": [138.9]}, {"atom": "H223", "bonds_angstrom": {"Al134": 1.675, "Al130": 1.711}, "bond_angles_degrees": [127.7]}, {"atom": "Al134", "bonds_angstrom": {"H223": 1.675, "H222": 1.731, "O199": 1.795, "O219": 1.849, "O217": 1.942}}, {"atom": "Al130", "bonds_angstrom": {"O209": 1.7, "O196": 1.708, "H223": 1.711, "O203": 1.858}, "bond_angles_degrees": [96.3, 101.7, 104.0, 107.3, 120.0, 129.3]}]}, "near_atoms_in_HSE06_angstrom": {"start": {"H223": [2.06, 0.37, -1.79], "H222": [1.72, 0.58, -2.43], "Al134": [-1.36, 0.33, -1.05], "Al130": [-0.66, -1.98, 0.09], "O219": [-2.52, 0.62, 0.46], "Al112": [0.42, 2.15, 2.03], "O203": [-0.61, -2.06, 1.97], "O199": [-1.24, 2.11, -1.52], "O200": [2.92, -0.06, 0.05], "O205": [-0.92, 1.0, 2.55], "Al98": [3.12], "O196": [-2.28, -2.43, -0.37], "O209": [0.54, -3.3, 0.16], "O160": [1.55, 2.64, 0.81], "Al119": [2.91, 1.1, 1.36], "O177": [1.75, 1.12, 2.76], "O178": [-1.07, 3.07, 1.01], "Al135": [-2.32, 1.88, 1.72], "O217": [-2.99, 0.45, -1.99], "Al136": [-0.9, 3.62, -0.71], "Al143": [-3.96, 0.3, -0.53], "Sn47": [-0.8, 0.39, -4.15], "Al124": [-3.06, 2.38, -1.76], "Al99": [0.18, -3.73, 2.12], "Al104": [-3.87, -2.55, 0.21], "Sn44": [1.66, -2.21, -4.06], "Al131": [1.03, -4.96, -0.11], "Sn46": [1.77, 3.15, -4.01], "O68": [0.55, 1.81, -5.27], "O189": [0.21, 5.32, 1.4], "Sn43": [4.54, 0.43, -4.06], "O84": [3.24, 1.8, -5.17]}, "top, those over 0.1 Å from the start": {"H223": [0.0, 0.0, 0.0], "H222": [0.29, 0.78, 0.58], "Al130": [-0.61, -2.05, -0.02], "Al112": [0.41, 2.09, 1.87], "O203": [-0.53, -2.1, 1.87], "O205": [-0.98, 1.06, 2.66], "O196": [-2.28, -2.28, -0.44], "O209": [0.63, -3.19, -0.38], "O160": [1.56, 2.82, 0.79], "Al99": [0.11, -3.76, 2.34], "Al131": [1.02, -4.85, -0.2], "O189": [0.09, 5.54, 1.3]}, "end, those over 0.1 Å from the start": {"H223": [-0.42, -0.83, -0.92], "H222": [0.03, 0.98, 0.36], "Al134": [-1.22, 0.64, -0.79], "Al130": [-2.23, 0.03], "O219": [-2.48, 0.58, 0.57], "Al112": [0.34, 2.11, 1.77], "O203": [-0.56, -2.13, 1.88], "O199": [-1.2, 2.26, -1.55], "O205": [-0.99, 1.06, 2.66], "O209": [0.71, -3.19, -0.33], "O160": [1.35, 3.05], "Al119": [2.99, 1.0, 1.37], "O177": [1.71, 1.16, 2.6], "O178": [-1.22, 3.14, 0.99], "O217": [-2.81, 0.51, -1.89], "Al136": [-0.88, 3.75, -0.69], "Sn47": [-0.73, 0.45, -4.1], "Al99": [0.09, -3.78, 2.38], "Al131": [1.03, -4.87, -0.18], "O189": [0.0, 5.56, 1.29]}}, "run_times": ["r²SCAN relaxation in our DFT code (221 atoms): 80 s on 16 vCPUs (AMD EPYC).", "r²SCAN single point with a search for lower states in our DFT code (221 atoms): 106 s on 16 vCPUs (AMD EPYC).", "sketches of the reaction's routes from a model of springs: 6 s on 2 vCPUs (AMD EPYC).", "searches for saddles and their ends with a learned potential, and not DFT (222 atoms): 64 s on one shared H100.", "r²SCAN single point in our DFT code, 2 runs (222 atoms): 54 to 65 s each on 16 vCPUs (Intel Xeon).", "r²SCAN relaxation of a reaction's end in our DFT code, 4 runs (222 atoms): 110 to 357 s each on 16 vCPUs (AMD EPYC, Intel Xeon).", "r²SCAN elastic band in our DFT code (222 atoms): 1,676 s on 16 vCPUs (Intel Xeon).", "r²SCAN single point with a search for lower states in our DFT code, 4 runs (220 to 222 atoms): 12 s each on one H100.", "r²SCAN relaxation of a reaction's end in our DFT code (220 atoms): 11 s on one H100.", "HSE06 relaxation in our DFT code (221 atoms): 338 s on 16 vCPUs (AMD EPYC).", "HSE06 single point with a search for lower states in our DFT code (221 atoms): 36 s on one H200.", "HSE06 relaxation of a reaction's end in our DFT code, 3 runs (220 to 222 atoms): 15 to 18 s each on one H100.", "HSE06 elastic band in our DFT code (222 atoms): 129 s on one H100.", "HSE06 single point with a search for lower states in our DFT code, 4 runs (220 to 222 atoms): 35 to 36 s each on one H100.", "HISS single point with a search for lower states in our DFT code, 4 runs (220 to 222 atoms): 49 to 50 s each on one H100.", "HISS single point with a search for lower states in our DFT code (221 atoms): 60 s on one H200.", "RPBE single point with a search for lower states in our DFT code, 4 runs (220 to 222 atoms): 10 s each on one H100.", "RPBE single point with a search for lower states in our DFT code (221 atoms): 91 s on 16 vCPUs (AMD EPYC).", "r²SCAN displacements of hydrogen in our DFT code, 3 runs (222 atoms): 501 to 526 s each on 16 vCPUs (AMD EPYC 9755, Intel Xeon 6975P-C)."]}